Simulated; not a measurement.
{"formula": "MgAl2Se4", "space_group": "R-3m", "property": "self-trapping of a carrier as a small polaron", "of": {"carrier": "electron"}, "method": {"name": "r²SCAN+rVV10 supercell at one k-point, searched from several distortions in PBEsol, with the carrier's self-interaction avoided by taking its energy from an orbital of the distorted, neutral cell and its forces from a run with a twentieth of it, and corrected for the cell's size", "program": "VASP 6.6.1, with our DFT code for the permittivities, and pydefect 0.10.1 for the correction", "known_error": "In 34 cases in oxides and halides, of which only three were free holes, it agreed with measurement on whether a carrier traps itself."}, "notes": ["The remaining notes are on the crystal's structure and ground state.", "The gap in r²SCAN+rVV10 is typically 20 to 30% too narrow, by our tests."], "caution": "Some of these results are doubtful; see the notes after them.", "values": {"trapping_energy_eV": null}, "structure": {"cell": {"a": 3.875, "c": 38.693}, "sites": [["Mg", "3a", 0, 0, 0], ["Al", "6c", 0, 0, 0.2372], ["Se", "6c", 0, 0, 0.1234], ["Se", "6c", 0, 0, 0.2962]], "relaxed_in": "r²SCAN+rVV10", "starting_structure": "a calculated one from the Materials Project"}, "ground_state": {"method": "r²SCAN+rVV10", "program": "our DFT code", "energy_above_hull_meV_per_atom": 23, "magnetic_order": "none"}, "notes_on_the_results": {"notes": ["The supercell has 49 atoms, and its images lie 10.3 Å apart. In that cell, at one mean-value k-point, away from Γ, VASP relaxed two starting distortions with PBEsol, in which none gave a state that counts as trapped, and then the likeliest of them with r²SCAN+rVV10. In r²SCAN+rVV10, at that k-point, the undistorted cell's lowest empty orbital is 53% on Al and 45% on Se, counting only what lies within spheres about the atoms, which would miss much of it if it is s-like. The electron's level is the energy of the lowest empty orbital of the distorted, neutral cell.", "Self-trapping energy: not settled, since from one starting structure its level reached the other band edge, which a semilocal gap puts too near, and the method can't follow it there.", "In the lowest localised structure that was reached in r²SCAN+rVV10, by a relaxation that didn't finish, the electron costs 0.47 eV more than a free one at the conduction-band bottom, and its level lies 1.35 eV below that edge. That energy includes anything that the crystal would gain by the same distortion without the electron. These numbers, and the structure below, are only for information and may be wrong.", "20% of its orbital is on one Se, with 16% on one Al and 30% in all on three more Se, up to 4.3 Å away. The first Se's 3 bonds to Al, of 2.47 Å, change by between −0.05 and +0.09 Å. The Se moves 0.36 Å relative to those neighbours.", "These energies already include pydefect's correction for the cell's small size, mostly for the ions' polarisation beyond it. It lowers the electron's energy by 0.14 eV and deepens its level by 0.26 eV, but those parts depend on the supercell. The correction uses a high-frequency permittivity of 5.1 to 5.3 by axis, and a static permittivity of 6.4 to 9.0 by axis.", "The remaining notes are on the crystal's structure and ground state.", "The crystal lies 23 meV per atom above another structure of this formula, one built by analogy with a form of ZnAl₂Se₄, in space group I-4."]}, "run_times": {"this_property": ["Our DFT code, r²SCAN single point, 2 runs (7 atoms): 10 s (256 k-points) and 11 s (64 k-points) on 4 vCPUs.", "Our DFT code, r²SCAN single point with band energies, 2 runs (7 atoms, 64 k-points): 8 s (bands at 3 k-points) and 9 s (bands at 59 k-points) on 4 vCPUs (AMD EPYC).", "Our DFT code, r²SCAN DFPT Γ-point phonons, permittivity and Born charges with their ground state (7 atoms, 98 k-points, 392-point k-mesh for the density and further k-points of its own for the field's response): 3.4 min on 4 vCPUs (Intel Xeon Platinum 8259CL).", "pydefect, finite-size charge corrections, 2 runs: 5 s each on 4 vCPUs (Intel Xeon)."]}}